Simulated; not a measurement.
{"formula": "BaCu5AuP2", "space_group": "P4/mmm", "property": "electric field gradients and quadrupole couplings", "method": {"name": "r²SCAN", "program": "dft", "known_error": "These runs use's own PAW data, which differ from the ground state's."}, "notes": ["The gradients are for atoms at rest. Vzz is the tensor's principal value of largest size. A coupling is the size of eQVzz/h, for the isotope's tabulated quadrupole moment Q (Stone, IAEA, INDC(NDS)-0833, 2021). A site's number counts its element's sites in the structure's order.", "Spin–orbit coupling is left out, which can move the gradients at and beside Au. In our tests it moved some heavy elements' by next to nothing, and Bi's in Bi₂Se₃ by over half."], "values": {"sites": {"Ba": {"Vzz_1e21_V_per_m2": -4.6, "asymmetry": 0.0, "isotope": "137Ba", "quadrupole_coupling_size_MHz": 26.3, "highest_NQR_line_MHz": 13.1}, "Cu1": {"Vzz_1e21_V_per_m2": -0.03}, "Cu2": {"Vzz_1e21_V_per_m2": -2.77, "asymmetry": 0.5, "isotope": "63Cu", "quadrupole_coupling_size_MHz": 14.7, "highest_NQR_line_MHz": 7.66}, "Au": {"Vzz_1e21_V_per_m2": 4.78, "asymmetry": 0.0, "Vzz_axis": "along c", "isotope": "197Au", "quadrupole_coupling_size_MHz": 63.2, "highest_NQR_line_MHz": 31.6}, "P": {"Vzz_1e21_V_per_m2": 4.35, "asymmetry": 0.0}}}, "structure": {"cell": {"a": 4.133, "c": 8.869}, "sites": [["Ba", "1a", 0, 0, 0], ["Cu", "1d", 0.5, 0.5, 0.5], ["Cu", "4i", 0, 0.5, 0.3174], ["Au", "1b", 0, 0, 0.5], ["P", "2h", 0.5, 0.5, 0.2085]], "relaxed_in": "r²SCAN", "starting_structure": "a calculated one, made by putting other elements into a structure from the Materials Project or the Crystallography Open Database and relaxing it with the learned potential PET-OMat"}, "ground_state": {"method": "r²SCAN", "program": "dft", "energy_above_hull_meV_per_atom": 0, "magnetic_order": "none"}, "notes_on_the_results": {"notes": ["By Löwdin's projections in the DFT code, Au's d orbitals hold 9.80 electrons, and dxy + dx²−y² − (dxz + dyz)/2 − dz² is −0.01, with z along the axis of Vzz. These counts move charge from anions to cations, so they compare only between sites with like neighbours, and to about 0.03 electron. A positive imbalance makes Vzz more positive, but uneven p orbitals, which aren't counted, often outweigh it.", "The gradient at Au is less sure than the known error says. Those of linear gold(I) were 11 to 38% too small, and those of square-planar gold(III) up to 1.9 mm/s off, most of all where the measured one is near zero.", "At Ba, Cu1, Cu2 and P, a coarser mesh of k-points may change the gradient by up to a quarter, or by 0.04 × 10²¹ V/m² where it is small.", "At Cu1 the asymmetry comes out as 0.00, and 63Cu's coupling and highest NQR line as 0.168 and 0.084 MHz. Only Vzz is given as a value, and it shows only that the gradient is near zero, since in a metal so small a one may be mostly the k-mesh's noise."]}, "run_times": {"this_property": ["r²SCAN single point with electric field gradients (9 atoms, 2,700 k-points): 67 s on 4 vCPUs (Intel Xeon).", "r²SCAN single point with electric field gradients on a coarser k-mesh as a check (9 atoms, 1,210 k-points): 38 s on 4 vCPUs (Intel Xeon).", "r²SCAN single point (9 atoms, 576 k-points): 28 s on 4 vCPUs (AMD EPYC).", "Together these used 8.9 vCPU-minutes."]}}